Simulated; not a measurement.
{"formula": "AgSbAsO6", "space_group": "C2/c", "property": "altermagnetism and spin splitting", "method": {"name": "r²SCAN", "program": "dft", "known_error": "Its classing of a given order agreed with a second analysis for all 137 antiferromagnets in our tests, and r²SCAN overstated the largest splitting by 40% in the one metal that we set against photoemission (Yang et al., arXiv:2405.12575)."}, "notes": ["In the calculated order, spins are opposed in all of the Ag–Ag pairs at 4.81 Å and in none at 5.00 Å. The real crystal's pattern can be another.", "A mean splitting is over a k-mesh with points where symmetry allows no splitting, which in our tests made it typically 5% too low, and can hide most of a small one.", "The remaining notes are on the crystal's structure and ground state.", "r²SCAN can choose the wrong magnetic order, or give one to a crystal that really has none."], "caution": "Some of these results are doubtful; see the notes after them.", "structure": {"cell": {"a": 5.004, "b": 8.95, "c": 9.625, "beta": 92.28}, "sites": [["Ag", "4a", 0, 0, 0], ["Sb", "4e", 0, 0.3023, 0.25], ["As", "4e", 0, 0.6346, 0.25], ["O", "8f", 0.1413, 0.4793, 0.3564], ["O", "8f", 0.1788, 0.2282, 0.8565], ["O", "8f", 0.2055, 0.1496, 0.3625]], "relaxed_in": "r²SCAN", "starting_structure": "a calculated one from the Alexandria database"}, "values": {"is_altermagnet": true, "largest_spin_moment_within_a_sphere_μB": 0.47, "wave_type": "d", "mean_splitting_in_the_top_1_eV_of_filled_states_eV": 0.045, "mean_splitting_in_the_bottom_1_eV_of_empty_states_eV": 0.077, "is_clearly_below_other_sorts_of_order": false, "best_other_order_less_best_altermagnet_meV_per_magnetic_atom": -5.2}, "ground_state": {"method": "r²SCAN", "program": "dft", "energy_above_hull_meV_per_atom": 33, "magnetic_order": "antiferromagnetic"}, "notes_on_the_results": {"notes": ["These values belong to the calculated collinear order, which may well not be the real one, and another order would have others. With no atom moved, an order that alternates from cell to cell lies 5.2 meV per Ag lower than the order that the search found.", "It is an altermagnet, of d-wave type. No translation or inversion takes one spin's atoms to the other's, but a twofold rotation does. So the two spins' bands are split, with a sign that changes across two surfaces through Γ. Of the orders that were searched, the best that isn't an altermagnet lies within 1 meV per Ag of it, which is too close to rank. That compares the best order of each sort on the structure and k-points of the search's rougher runs, and so leaves out what each gains by relaxing. An order that alternates from cell to cell is no altermagnet. For each of the 5 distinct ways to double the cell, the one that is most like this order was also run, with no atom moved from this order's own relaxed structure. The lowest of those, which alternates across the (010) planes, lies 5.2 meV per Ag lower. The energy that is given for the best other order counts the lowest of the doubled cells too.", "The splittings leave out spin–orbit coupling, and are between each band and the same band of the other spin at its k-point. The largest splitting found in the top 1 eV of the filled states is 0.33 eV, between −0.41 and −0.08 eV from the valence top, at a point near k = (0.22, 0.67, −0.42). Bands are paired in order of energy, which understates a splitting where they cross. Here k is in the reciprocal axes of the conventional cell.", "Its class and wave type belong to the distorted crystal, and can be others in space group P-31c, with which the relaxation began.", "The remaining notes are on the crystal's structure and ground state.", "The crystal's relaxation began in space group P-31c with 18 atoms in the primitive cell, and didn't keep that symmetry.", "Against the structure on which the magnetic orders were first compared, the lowest one's relaxation strains the crystal by up to 2.6% and shifts atoms by up to 0.34 Å.", "Without a U, the gap in r²SCAN of a compound with moments on an open d shell can be several times too narrow."]}, "run_times": {"this_property": ["r²SCAN single point, 6 runs (spin-polarised): from 14 s (18 atoms, 96 k-points) to 30 s (36 atoms, 48 k-points) on 16 vCPUs (AMD EPYC), summing to 2.3 min."]}}